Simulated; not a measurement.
{"formula": "Na2Li2PbO4", "space_group": "C2/m", "property": "refractive index and optical absorption", "method": {"name": "r²SCAN by independent particles, moved to HSE06's gap, without excitons, local fields, phonons or spin–orbit coupling", "program": "dft", "known_error": "In our tests on 54 crystals with direct gaps over 1.2 eV, it missed the refractive index measured below the gap by 3% on average, while Abbe numbers were about a quarter too high, and absorption near the edge was often only half the measured."}, "notes": ["If p, d or f levels of Pb form a band edge, spin–orbit coupling mixes them, which can brighten a weak or forbidden transition, though not one that parity forbids, and can shrink the spread between polarisations.", "The onsets share the error of HSE06's gap. In our tests on 150 semiconductors to which it gave 1 to 4 eV, HSE06 missed the measured gap by 0.3 eV on average, and was up to about 1 eV too narrow in ionic ones.", "The remaining notes are on the crystal's structure and ground state.", "The gap in r²SCAN is typically 20 to 30% too narrow, by our tests."], "values": {"refractive_index_at_long_wavelengths": 1.84, "electronic_permittivity": 3.37, "refractive_index_at_589_nm": 1.9, "refractive_index_at_589_nm_by_polarisation": {"at 14° from a": 1.85, "along b": 1.89, "at 52° from c": 1.95}, "birefringence_at_long_wavelengths": 0.095, "birefringence_at_589_nm": 0.102, "abbe_number": 16, "onset_of_direct_absorption_at_1_per_μm_eV": 3.12, "onset_above_band_gap_eV": 0.24, "onset_of_direct_absorption_at_10_per_μm_eV": 3.86, "direct_absorption_at_589_nm_per_μm": 0, "efficiency_of_an_ideal_solar_cell_0.5_μm_thick_by_direct_absorption_percent": 3.2}, "structure": {"cell": {"a": 11.058, "b": 3.29, "c": 7.89, "beta": 128.09}, "sites": [["Na", "4i", 0.1764, 0, 0.7848], ["Li", "4i", 0.3428, 0, 0.6179], ["Pb", "2a", 0, 0, 0], ["O", "4i", 0.2199, 0, 0.3109], ["O", "4i", 0.4348, 0, 0.1239]], "relaxed_in": "r²SCAN", "starting_structure": "a calculated one from the Alexandria database"}, "ground_state": {"method": "r²SCAN", "program": "dft", "energy_above_hull_meV_per_atom": 28, "magnetic_order": "none"}, "notes_on_the_results": {"notes": ["Every transition is moved up by 1.01 eV, which makes the least direct gap 3.02 eV, as in HSE06. The band gap in HSE06 is 2.88 eV, and without phonons nothing is absorbed between the two.", "The transition across r²SCAN's least direct gap, at Γ, is weak: its Kane energy 2|p|²/m is 0.58 eV, as a mean over polarisations. The first transition at that point whose mean Kane energy is 1 eV or more lies 0.38 eV higher.", "Some polarisation reaches 1 per μm at 3.03 eV, and at 3.56 eV all of them do, a spread of 0.53 eV. The first polarisation lies along b and the last at 58° from c, 90° apart.", "Up to 10 eV, the mean ε₂, smoothed by 0.1 eV, has peaks of 4.2 at 7.2 eV, 3.5 at 8.3 eV and 3.0 at 9.5 eV.", "Sunlight (AM1.5G) offers 2.6 mA/cm² above the band gap of 2.88 eV, of which a film 500 nm thick on a mirror, with no reflection at its front, absorbs 1.3 by direct transitions. With only the radiative loss of a perfect absorber with that gap, a film's efficiency would be 3.2%."]}, "run_times": {"this_property": ["HSE06 single point with band energies (9 atoms, 81 k-points, bands at 6 k-points): 15 s on 16 vCPUs (Intel Xeon).", "r²SCAN single point with independent-particle optics (9 atoms, 160 k-points, 80-point k-mesh for the optics, 57 bands, k·p interpolation between the k-points): 33 s on 4 vCPUs (Intel Xeon).", "r²SCAN single point with independent-particle optics (9 atoms, 160 k-points, 1 k-point for the optics, 14 empty bands): 11 s on 4 vCPUs (Intel Xeon).", "Together these used 6.9 vCPU-minutes."]}}